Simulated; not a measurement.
{"material": "amorphous Al₆₀Si₄₀ oxide", "family": "silicate glasses and oxynitrides", "design": {"base": "Si", "second": "Al", "second_percent": 60, "third": null, "third_percent": 0, "fourth": null, "fourth_percent": 0, "nitrogen": 0}, "nominal_atomic_percent": {"Al": 22.22, "O": 62.96, "Si": 14.81}, "method": "One cell of this glass, which learned potentials quenched from the melt and DFT then relaxed. One cell's values scatter about the glass's. Springs kept the hot anions from pairing. So fast a quench leaves more disorder than a real glass has, and the composition may really crystallise or unmix. VASP then calculated the cells in r²SCAN+rVV10 at one k-point, without spin. A cell counts as relaxed if no force is over 0.15 eV/Å. A learned potential proposes how the ions follow a strain or a field, and directions in which it slides are pinned. That can leave one cell's modulus a fifth too high. The moduli are Voigt's averages, an upper bound. Neighbours are counted within 1.32 times the cation's usual distance to its three nearest anions, and their means are over the cations. The mean bond length averages each kind of bond's median. The formation energy is from the elements' crystals and molecules, whose runs had their own cutoff and k-meshes, with no correction. The electrons' responses are plain r²SCAN's. The spectrum is of independent electrons on a finer mesh, with the empty bands raised by HSE06's shift. Tauc's line is fitted where α is 30,000 to 200,000 per cm, and no gap is given where it ends well below the cells' lowest transitions. The index is at 633 nm, from ε∞ in a finite field, with that spectrum's dispersion.", "check_against_measurements": {"summary": "Against measurements on dense films and bulk glasses of oxides and oxynitrides, this method's mean error, and its root-mean-square error in a change, were: density 1% low and 5% (45 cases); Young's modulus 18% low and 21% (29 cases); index 1% high and 3% (34 cases); dielectric constant κ 3% low and 37% (76 cases); Tauc gap 13% low and 23% (31 cases, and 1 with no value). Over amorphous materials of all sorts, they were 1% high and 2% for 50 bond lengths, and 1% high and 13% for 53 coordination numbers. No formation energy or thermal conductivity was compared.", "properties": {"density": {"bar": "met", "least_change_taken_as_resolved": "12%"}, "Young's modulus": {"bar": "missed, with an error in a change of 21% (23% among films), against a bar of 11% and 64% for predicting no change", "least_change_taken_as_resolved": "26%"}, "refractive index": {"bar": "missed, with an error in a change of 4.1% among films, against a bar of 3.5% and 19% for predicting no change", "least_change_taken_as_resolved": "7%"}, "dielectric constant κ": {"bar": "missed, with an error in a change of 37% (45% among films), against a bar of 15% and 90% for predicting no change", "least_change_taken_as_resolved": "45%"}, "Tauc gap": {"bar": "missed, with an error in a change of 23%, against a bar of 9% and 39% for predicting no change", "least_change_taken_as_resolved": "26%"}, "mean bond length": {"bar": "missed, with an error in a change of 2.7% among films, against a bar of 2% and 22% for predicting no change", "least_change_taken_as_resolved": "4%"}, "mean coordination number": {"bar": "missed, with an error in a change of 13% (15% among films), against a bar of 10% and 69% for predicting no change", "least_change_taken_as_resolved": "17%"}}}, "atoms_in_the_cell": {"Al": 22, "O": 63, "Si": 15}, "density_g_per_cm3": 2.833, "youngs_modulus_gpa": 122.025, "mean_coordination": 4.351, "mean_bond_length_angstrom": 1.746, "formation_energy_ev_per_atom": -3.075, "bulk_modulus_gpa": 78.291, "shear_modulus_gpa": 49.194, "failures": [], "structure_from_the_learned_potential": {"cubic_cell_side_angstrom": 10.603, "positions_angstrom": {"Al": [[2.833, 8.942, 9.063], [7.992, 6.022, 2.904], [10.098, 9.935, 4.244], [7.973, 2.647, 7.454], [2.327, 0.723, 5.086], [0.724, 2.077, 3.195], [9.214, 1.389, 10.01], [4.925, 3.696, 1.074], [3.365, 9.316, 2.705], [7.57, 7.577, 10.593], [9.772, 4.36, 3.644], [3.076, 1.699, 2.059], [8.95, 10.275, 7.487], [5.456, 0.654, 1.424], [6.525, 2.608, 9.735], [6.585, 8.422, 2.741], [2.155, 7.409, 0.505], [1.241, 0.526, 8.279], [5.438, 0.932, 6.911], [7.121, 0.567, 3.914], [8.128, 2.971, 1.804], [9.472, 1.88, 5.206]], "O": [[1.808, 0.816, 6.736], [3.57, 6.407, 6.309], [4.741, 5.338, 1.616], [2.39, 3.251, 8.863], [0.194, 4.286, 8.016], [6.195, 0.114, 5.457], [2.478, 1.958, 3.712], [3.82, 0.037, 1.641], [0.248, 1.799, 9.199], [5.598, 10.251, 8.126], [6.568, 8.999, 10.34], [7.844, 4.667, 4.242], [2.885, 9.874, 4.239], [9.638, 6.263, 3.808], [4.131, 1.744, 5.986], [5.415, 3.78, 4.908], [0.571, 3.989, 0.044], [6.312, 2.128, 7.883], [2.835, 3.356, 1.226], [4.429, 3.965, 7.358], [8.292, 4.354, 7.271], [7.843, 9.133, 6.846], [9.27, 1.33, 6.975], [3.777, 5.49, 9.429], [3.572, 6.17, 3.746], [6.303, 6.539, 3.376], [1.926, 8.854, 1.58], [7.028, 2.299, 3.275], [6.122, 0.91, 10.398], [0.459, 0.846, 4.585], [9.12, 7.828, 9.761], [8.252, 2.651, 9.255], [3.723, 7.825, 10.237], [1.248, 7.964, 9.661], [7.807, 7.518, 1.752], [4.694, 8.077, 2.428], [7.362, 8.745, 4.274], [6.452, 10.283, 2.501], [1.864, 5.926, 1.241], [4.805, 2.185, 1.978], [10.255, 9.581, 2.591], [9.597, 2.544, 3.466], [9.916, 6.273, 6.473], [2.851, 4.149, 5.315], [1.256, 0.973, 1.765], [8.2, 0.045, 9.098], [0.81, 3.942, 2.726], [5.239, 7.237, 8.136], [10.491, 9.964, 0.083], [8.779, 4.631, 2.042], [1.324, 6.354, 4.89], [2.351, 10.509, 9.442], [10.36, 8.532, 5.192], [8.698, 0.323, 4.562], [7.667, 2.467, 5.627], [10.164, 3.783, 5.472], [4.823, 3.26, 9.872], [8.916, 1.618, 1.058], [10.496, 9.69, 8.191], [5.374, 8.28, 5.832], [6.271, 6.412, 10.293], [3.196, 8.695, 7.424], [6.714, 3.385, 0.761]], "Si": [[3.815, 3.988, 8.829], [4.165, 3.375, 5.871], [9.768, 4.697, 6.812], [6.936, 3.403, 4.536], [1.539, 4.355, 1.319], [0.685, 10.051, 1.506], [4.319, 7.696, 6.893], [0.806, 3.38, 9.177], [4.812, 6.402, 2.783], [4.867, 6.706, 9.601], [10.393, 8.752, 9.567], [6.587, 10.27, 9.399], [10.432, 6.947, 5.089], [6.739, 9.123, 5.695], [2.783, 5.759, 5.077]]}}, "structure_relaxed_by_dft": {"cubic_cell_side_angstrom": 10.584, "positions_angstrom": {"Al": [[2.848, 8.94, 9.046], [7.992, 6.02, 2.893], [10.079, 9.929, 4.241], [7.949, 2.639, 7.445], [2.324, 0.733, 5.083], [0.718, 2.076, 3.191], [9.199, 1.376, 9.996], [4.919, 3.689, 1.074], [3.351, 9.299, 2.701], [7.575, 7.544, 10.567], [9.756, 4.357, 3.639], [3.07, 1.7, 2.054], [8.942, 10.255, 7.469], [5.445, 0.653, 1.424], [6.51, 2.597, 9.723], [6.582, 8.406, 2.722], [2.161, 7.403, 0.506], [1.25, 0.54, 8.271], [5.423, 0.914, 6.897], [7.103, 0.569, 3.908], [8.121, 2.961, 1.804], [9.449, 1.887, 5.2]], "O": [[1.804, 0.862, 6.729], [3.558, 6.382, 6.312], [4.719, 5.327, 1.606], [2.382, 3.242, 8.856], [0.189, 4.282, 8.006], [6.185, 0.103, 5.445], [2.474, 1.957, 3.707], [3.81, 0.038, 1.643], [0.242, 1.792, 9.189], [5.578, 10.217, 8.113], [6.565, 8.965, 10.326], [7.825, 4.669, 4.233], [2.872, 9.863, 4.234], [9.622, 6.264, 3.801], [4.126, 1.727, 5.963], [5.389, 3.777, 4.884], [0.557, 3.985, 0.054], [6.294, 2.106, 7.875], [2.832, 3.353, 1.221], [4.419, 3.948, 7.341], [8.265, 4.346, 7.27], [7.837, 9.109, 6.834], [9.247, 1.334, 6.964], [3.762, 5.489, 9.404], [3.574, 6.153, 3.75], [6.299, 6.524, 3.351], [1.917, 8.846, 1.577], [7.015, 2.294, 3.27], [6.107, 0.899, 10.38], [0.453, 0.855, 4.581], [9.119, 7.802, 9.728], [8.234, 2.639, 9.244], [3.731, 7.82, 10.224], [1.269, 7.962, 9.638], [7.813, 7.504, 1.742], [4.681, 8.064, 2.422], [7.363, 8.715, 4.256], [6.441, 10.263, 2.498], [1.855, 5.925, 1.246], [4.798, 2.183, 1.984], [10.228, 9.573, 2.588], [9.572, 2.545, 3.461], [9.891, 6.271, 6.465], [2.823, 4.132, 5.31], [1.253, 0.981, 1.755], [8.19, 0.038, 9.081], [0.81, 3.939, 2.732], [5.243, 7.225, 8.122], [10.47, 9.948, 0.073], [8.768, 4.625, 2.037], [1.319, 6.342, 4.88], [2.369, 10.51, 9.426], [10.35, 8.533, 5.197], [8.677, 0.328, 4.561], [7.639, 2.467, 5.622], [10.134, 3.781, 5.463], [4.819, 3.259, 9.857], [8.909, 1.606, 1.063], [10.495, 9.685, 8.167], [5.368, 8.248, 5.808], [6.271, 6.381, 10.276], [3.192, 8.684, 7.403], [6.703, 3.368, 0.768]], "Si": [[3.806, 3.982, 8.813], [4.145, 3.361, 5.854], [9.739, 4.695, 6.808], [6.915, 3.405, 4.526], [1.536, 4.353, 1.321], [0.678, 10.04, 1.5], [4.315, 7.676, 6.88], [0.798, 3.375, 9.167], [4.801, 6.39, 2.776], [4.867, 6.694, 9.588], [10.388, 8.735, 9.537], [6.577, 10.239, 9.384], [10.414, 6.947, 5.084], [6.734, 9.089, 5.678], [2.774, 5.743, 5.075]]}}, "run_times": ["melt and quench on the learned potential PET-MAD-S 1.6 (with VASP's single points, to correct its pressure), 4 runs (100 atoms): 6,080 to 8,054 s each on 4 vCPUs (AMD EPYC).", "r²SCAN+rVV10 relaxation in VASP, 6 runs (97 to 100 atoms): 155 to 364 s each on 16 vCPUs (AMD EPYC, Intel Xeon).", "r²SCAN response to a field in VASP, 4 runs (97 to 100 atoms): 439 to 1,642 s each on 16 vCPUs (AMD EPYC, Intel Xeon).", "r²SCAN+rVV10 force constants in VASP, 4 runs (97 to 100 atoms): 349 to 733 s each on 16 vCPUs (AMD EPYC).", "r²SCAN+rVV10 elastic constants in VASP, 6 runs (97 to 100 atoms): 532 to 925 s each on 16 vCPUs (AMD EPYC, Intel Xeon).", "HSE06 levels in VASP, 4 runs (97 to 100 atoms): 79 to 118 s each on 16 vCPUs (AMD EPYC, Intel Xeon).", "r²SCAN optical spectrum in VASP, 4 runs (97 to 100 atoms): 299 to 485 s each on 16 vCPUs (AMD EPYC).", "melt and quench on the learned potential PET-MAD-S 1.6, 2 runs (97 atoms): 4,345 to 4,425 s each on 4 vCPUs (Intel Xeon)."]}